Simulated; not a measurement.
{"formula": "YAuIn2", "space_group": "Cmcm", "property": "electric field gradients and quadrupole couplings", "method": {"name": "r²SCAN", "program": "dft", "known_error": "These runs use's own PAW data, which differ from the ground state's."}, "notes": ["The gradients are for atoms at rest. Vzz is the tensor's principal value of largest size. A coupling is the size of eQVzz/h, for the isotope's tabulated quadrupole moment Q (Stone, IAEA, INDC(NDS)-0833, 2021).", "Spin–orbit coupling is left out, which can move the gradients at and beside Au and In. In our tests it moved some heavy elements' by next to nothing, and Bi's in Bi₂Se₃ by over half."], "caution": "Some of these results are doubtful; see the notes after them.", "structure": {"cell": {"a": 4.555, "b": 10.878, "c": 7.39}, "sites": [["Y", "4c", 0, 0.078, 0.25], ["Au", "4c", 0, 0.7915, 0.25], ["In", "8f", 0, 0.3705, 0.0479]], "relaxed_in": "r²SCAN", "starting_structure": "a guess, made by putting other elements into a known structure and scaling its cell"}, "values": {"sites": {"Y": {"Vzz_1e21_V_per_m2": 2.63, "asymmetry": 0.62}, "Au": {"Vzz_1e21_V_per_m2": 9.03, "asymmetry": 0.61, "Vzz_axis": "along c", "isotope": "197Au", "quadrupole_coupling_size_MHz": 119, "highest_NQR_line_MHz": 63.4}, "In": {"Vzz_1e21_V_per_m2": 6.22, "asymmetry": 0.37, "isotope": "115In", "quadrupole_coupling_size_MHz": 116, "highest_NQR_line_MHz": 19.1}}}, "ground_state": {"method": "r²SCAN", "program": "dft", "energy_above_hull_meV_per_atom": 47, "magnetic_order": "none"}, "notes_on_the_results": {"notes": ["By Löwdin's projections in the DFT code, Au's d orbitals hold 9.58 electrons, and dxy + dx²−y² − (dxz + dyz)/2 − dz² is 0.00, with z along the axis of Vzz. These counts move charge from anions to cations, so they compare only between sites with like neighbours, and to about 0.03 electron. A positive imbalance makes Vzz more positive, but uneven p orbitals, which aren't counted, often outweigh it.", "The gradient at Au is less sure than the known error says. Those of linear gold(I) were 11 to 38% too small, and those of square-planar gold(III) up to 1.9 mm/s off, most of all where the measured one is near zero.", "At Y and In, a coarser mesh of k-points may change the gradient by up to a quarter, or by 0.04 × 10²¹ V/m² where it is small.", "The remaining notes are on the crystal's structure and ground state.", "Another structure of this formula, one from Alexandria in space group I4/mmm, lies 12 meV per atom below the crystal."]}, "run_times": {"this_property": ["r²SCAN single point with electric field gradients (8 atoms, 2,240 k-points): 48 s on 4 vCPUs (Intel Xeon).", "r²SCAN single point with electric field gradients on a coarser k-mesh as a check (8 atoms, 960 k-points): 28 s on 4 vCPUs (Intel Xeon).", "r²SCAN single point (8 atoms, 540 k-points): 38 s on 4 vCPUs (Intel Xeon).", "Together these used 7.6 vCPU-minutes."]}}